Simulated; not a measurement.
{"formula": "Sc6FeAs2", "space_group": "P-62m", "property": "plasma frequency and Fermi velocity", "method": {"name": "r²SCAN", "program": "The DFT code and BoltzTraP2 26.3.1", "known_error": "In our tests on 28 metals, its plasma frequencies missed the measured ones by 13% in the median and were mostly too high, most of all in the magnets Fe and FeSn, at 1.7 and 2.6 times the measured."}, "notes": ["BoltzTraP2 interpolated the bands from 108 irreducible k-points. The sums over the Fermi surface are at 300 K, without spin–orbit coupling. The plasma frequency is Drude's, unscreened. All electrons are taken to have one mean free path λ, which isn't calculated. Correlations that make electrons heavier are left out.", "These are the figures of the magnetic order that is given, and can change much with that order.", "The remaining notes are on the crystal's structure and ground state.", "r²SCAN puts the magnetic metals Cr, Fe and Co too low in energy beside many of their compounds, so one that has been made can seem unstable, most of all where that element is among its competing phases.", "r²SCAN can give a metal moments that are too large, or that the real one lacks, and can choose the wrong order."], "values": {"plasma_frequency_eV": 1.85, "rms_fermi_velocity_1e5_m_per_s": 1.88, "resistivity_times_mean_free_path_1e-16_ohm_m2": 28.7, "lowest_plasma_frequency_eV": 1.72, "highest_plasma_frequency_eV": 2.1, "resistivity_times_mean_free_path_along_best_axis_1e-16_ohm_m2": 23.6, "resistivity_times_mean_free_path_along_worst_axis_1e-16_ohm_m2": 32.2, "spin_polarisation_of_current_percent": 27}, "structure": {"cell": {"a": 7.317, "c": 3.876}, "sites": [["Sc", "3f", 0.4022, 0, 0], ["Sc", "3g", 0.7546, 0, 0.5], ["Fe", "1a", 0, 0, 0], ["As", "2d", "1/3", "2/3", 0.5]], "relaxed_in": "r²SCAN", "starting_structure": "a calculated one, made by putting other elements into a structure from the Materials Project or the Crystallography Open Database and relaxing it with the learned potential PET-OMat"}, "ground_state": {"method": "r²SCAN", "program": "dft", "energy_above_hull_meV_per_atom": 23, "magnetic_order": "ferromagnetic"}, "notes_on_the_results": {"notes": ["The plasma frequency is 1.72 eV in the ab plane and 2.10 along c, with a root mean square of 1.85.", "The resistivity times λ is 32.2 × 10⁻¹⁶ Ω m² in the ab plane and 23.6 along c, with a harmonic mean of 28.7.", "The mean plasma frequency is 1.48 eV for the majority spin and 1.12 eV for the minority spin, which add in squares. In these sums the two spins have 0.52 and 0.22 states per eV and atom, with root-mean-square velocities of 1.78 and 2.09 × 10⁵ m/s. With one relaxation time, the current's spin polarisation is 27%, in favour of the majority spin."]}, "run_times": {"this_property": ["r²SCAN single point with band energies, 3 runs (9 atoms, 768 k-points, spin-polarised): from 32 s (bands at 56 k-points) to 62 s (bands at 320 k-points) on 16 vCPUs (AMD EPYC), summing to 2.2 min.", "BoltzTraP2, band interpolation and Boltzmann transport, 2 runs (9 atoms, 16 bands): 6 s (56 irreducible k-points) and 6 s (108 irreducible k-points) on 4 vCPUs (AMD EPYC).", "Together these used 35 vCPU-minutes."]}}